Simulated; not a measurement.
{"formula": "AgRuCl6", "space_group": "R-3", "property": "orbital make-up of the electronic states", "method": {"name": "r²SCAN, with Löwdin's projections of the states", "program": "our DFT code", "known_error": "In our tests on 61 crystals, our DFT code and VASP agreed within 0.05 eV on a centre and 1 point on a share nine times in ten, but another choice of orbitals often changes a share by 10 to 60% of itself, and typically moves a centre by 0.1 eV, or by 0.3 for an early metal's d and 0.7 for a metal's p."}, "notes": ["Our DFT code projects the states on free atoms' orbitals, made orthogonal by Löwdin's method, and our own script averages over energy, so counts and shares are approximate.", "A shell's centre is the mean energy of the middle 80% of its filled states, over all its element's atoms, and its marks are the means around their 10% and 90% points. Its count includes its share of the bonds, so a formally empty shell has one too.", "Energies are from the valence-band top, and states are counted down to −12 eV, or −17 for Cl 3p. A shell may have gaps between its marks, so its centre is a mean and needn't be a level. Weight in a distant band can pull a mark far out, and the centre too.", "The shares of the highest filled and the lowest empty state are means over any states that are degenerate with them. Those within 0.3 eV can differ, since a flatter band nearby can outweigh that state.", "The rest of the states lies in shells that aren't named, such as most elements' outer s, or in no orbital, as between the atoms. Most metals' empty p shells aren't projected on, so their neighbours' counts and shares take in part of that weight.", "The remaining notes are on the crystal's structure and ground state.", "r²SCAN can choose the wrong magnetic order, or give one to a crystal that really has none."], "caution": "The crystal's structure or ground state is in some doubt; see the notes after the results.", "structure": {"cell": {"a": 6.161, "c": 17.027}, "sites": [["Ag", "3a", 0, 0, 0], ["Ru", "3b", 0, 0, 0.5], ["Cl", "18f", 0.0156, 0.3154, 0.422]], "relaxed_in": "r²SCAN", "starting_structure": "a calculated one from the Open Quantum Materials Database"}, "values": {"filled_shells": {"Ag 4d": {"electrons_per_atom": 9.8, "centre_eV": -2.2, "lower_mark_eV": -3.7, "upper_mark_eV": -0.5}, "Ru 4d": {"electrons_per_atom": 6.1, "centre_eV": -3.77, "lower_mark_eV": -5.2, "upper_mark_eV": -0.9}, "Cl 3p": {"electrons_per_atom": 5.3, "centre_eV": -2.37, "lower_mark_eV": -4.7, "upper_mark_eV": -0.6}}, "shares_within_0.3_eV_of_the_valence_band_top_percent": {"Cl 3p": 64, "Ag 4d": 29, "Ru 4d": 5, "the rest": 1}, "shares_within_0.3_eV_of_the_conduction_band_bottom_percent": {"Ru 4d": 56, "Cl 3p": 37, "Ag 4d": 4, "the rest": 3}, "shares_of_the_highest_filled_state_percent": {"Cl 3p": 69, "Ag 4d": 27, "Ru 4d": 3, "the rest": 1}, "shares_of_the_lowest_empty_state_percent": {"Ru 4d": 54, "Cl 3p": 36, "Ag 4d": 5, "the rest": 5}}, "ground_state": {"method": "r²SCAN", "program": "our DFT code", "energy_above_hull_meV_per_atom": 0, "magnetic_order": "antiferromagnetic"}, "notes_on_the_results": {"notes": ["The remaining notes are on the crystal's structure and ground state.", "Without a U, the gap in r²SCAN of a compound with moments on an open d shell can be several times too narrow.", "The ground state leaves out spin–orbit coupling, which is strong on Ru, and can change or remove the moments, and with them the order and any gap."]}, "run_times": {"this_property": ["Our DFT code, r²SCAN single point with density of states (16 atoms, 90 k-points, 600-point k-mesh for the density of states, spin-polarised): 2.6 min on 16 vCPUs (Intel Xeon)."]}}